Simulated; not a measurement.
{"material": "amorphous SiO₂/largely crystalline HfO₂ with an oxide layer of 50% Al and 50% Ca, at 3.6×10¹⁴ cations/cm²", "family": "thinner and thicker dipole layers between amorphous silica and largely crystalline hafnia", "design": {"dopant": "Al", "codopant": "Ca", "share": 50, "cations": 4}, "added_cations_1e14_per_cm2": {"Al": 1.81, "Ca": 1.81}, "method": "Learned potentials made this structure. NEP89 quenched the two films, and PET-MAD relaxed them, and then, with every mass set to 25 u, melted the middle of the stack at 5000 K, held it at 3200 K for 4.5 ps, cooled it to 1400 K in 9 ps and then to 100 K, and relaxed it. r²SCAN at 500 eV (PAW, Γ point, dipole correction) then relaxed it for up to 12 steps, towards 0.12 eV/Å. Atoms tagged 0 stayed where the potentials put them, and those tagged 2 moved as one body. The undoped stacks' and crystalline oxides' values were calculated beforehand in the DFT code, with the same PAW files. A threshold shift is the vacuum step of a blank, which is the same stack with a layer of HfO₂, less this stack's. The blank's layer has as many cations as this one. What HSE06 adds to the blank is taken from a blank with eight. No cell was tested for whether bonds still join the silica to the hafnia.", "check_against_measurements": "At this dose the method failed its check. With La, Al and Y, mean shifts from the blank were 0.165 V off, where predicting no shift gives 0.166, though the three came out in the measured order. From the stack with no layer, which wasn't the check's zero, they were 0.05 V off. The measured values were interpolated or scaled from other doses, and the other elements and quantities are unchecked at this one. Measured with Al alone, in other stacks: +40 mV for each 10¹⁴/cm² (Suarez-Segovia et al., IEEE Electron Device Letters), and +0.12 V for 0.56 nm of its oxide (Zheng et al., IEEE Transactions on Electron Devices, 2022). No measured shift was compared for Ca.", "limits": "There is no silicon channel, gate metal or fixed charge, and the layer was put at the interface by hand. The potentials have no explicit long-range electrostatics. PET-MAD's energies favour large dipoles more than r²SCAN's do, so it probably exaggerates differences between layers. The slab's free faces can set its gap. The melt's height is fixed by an assumed volume for each oxide, which the added thickness mostly repeats.", "note": "This is one small glass. Its step scatters from glass to glass by 0.6 to 1.2 V, depending on the layer, so only the mean of many is a prediction. A state's shares are as the DFT code divides it among the atoms, and another division would give other shares.", "zero_of_the_shifts": "The blank only adds HfO₂ to HfO₂, which should shift nothing, yet its vacuum step lies 0.21 ± 0.05 V from that of the stack with no layer, for an unknown cause. So the zero of these shifts is unsure by about that much, and those from the blank were mostly more negative than the measured ones.", "threshold_shift_of_all_cells_V": {"mean": -0.305, "standard_error": 0.076, "cells": 128, "mean_from_the_stack_with_no_layer": -0.091}, "r2SCAN": {"vacuum_step_hafnia_less_silica_eV": -3.277, "slab_gap_eV": 1.042, "highest_filled_state_shares": {"O": 0.94, "Si": 0.06, "Hf": 0.0, "Al": 0.0, "Ca": 0.0}, "lowest_empty_state_shares": {"O": 0.48, "Si": 0.0, "Hf": 0.44, "Al": 0.01, "Ca": 0.07}, "threshold_shift_V": 1.902, "largest_force_left_eV_per_angstrom": 0.075, "dopants": {"Al": {"effective_coordination_number": 4.38, "oxygen_bond_angstrom": 1.81, "share_of_its_oxygens_on_Si": 0.12, "share_of_its_oxygens_on_Hf": 0.88}, "Ca": {"effective_coordination_number": 5.01, "oxygen_bond_angstrom": 2.333, "share_of_its_oxygens_on_Si": 0.22, "share_of_its_oxygens_on_Hf": 0.89}}, "Si_O_Si_bridges": 45, "oxygens_on_one_Si": 6, "O_O_bonds": 0}, "structure_from_the_learned_potentials": {"cell_angstrom": [10.5, 10.5, 28.0], "elements": "O O O O Si O O Si O O O Si O O Si O O Si O O O O O O O O O O Si O Si O Si O O Si O Si O O O O Si O Si O O Si O O Si Si Si O O Si O O O O O Si Si O Si Si O Si Si Si O O O O O O O O O O Hf Hf Hf Hf Hf O Hf O O Hf Hf O O O O O O O O Hf O O O Hf Hf O Hf O O Hf Hf O Hf O O Hf O O O O O O Hf O O Hf Hf Hf O O Hf Hf Hf O Hf O O O O O O O O O O O O Al O O Ca Al Ca", "tags": "010000101011000010001100101101100111011101101010101010001111111000110110212121212221211122121222221122121221111222212111122112112111222211111221111111111", "positions_angstrom": [[1.927, 1.31, 7.878], [7.571, 7.736, 12.621], [3.949, 4.829, 6.106], [0.362, 1.265, 5.757], [1.901, 1.433, 6.245], [4.692, 8.739, 5.622], [6.141, 5.71, 11.761], [2.369, 4.428, 6.236], [9.788, 1.038, 11.726], [0.579, 6.617, 7.68], [0.689, 6.243, 12.007], [4.942, 4.666, 11.426], [9.398, 4.539, 7.458], [5.057, 4.369, 8.307], [8.849, 8.543, 6.302], [2.846, 0.21, 5.73], [0.307, 8.973, 11.933], [0.757, 1.27, 8.994], [10.086, 7.746, 5.581], [2.122, 8.178, 6.101], [8.153, 10.135, 13.743], [8.703, 5.501, 11.677], [7.41, 8.107, 5.669], [7.438, 3.297, 8.683], [5.31, 1.64, 8.55], [5.612, 6.641, 6.916], [4.668, 7.662, 9.327], [2.222, 7.679, 10.432], [5.364, 5.053, 6.876], [10.472, 3.668, 12.156], [2.529, 0.443, 13.325], [6.166, 9.104, 7.74], [8.04, 3.655, 7.206], [1.747, 10.108, 14.46], [0.055, 4.908, 9.79], [8.773, 8.139, 9.464], [9.86, 1.13, 8.19], [10.094, 10.108, 10.977], [3.238, 10.228, 12.086], [0.97, 2.378, 10.166], [2.357, 2.89, 5.683], [8.743, 9.58, 10.249], [7.481, 6.543, 11.518], [6.804, 4.389, 6.395], [0.445, 2.203, 11.685], [1.598, 4.3, 7.692], [4.348, 7.884, 11.87], [5.981, 8.136, 6.433], [5.806, 9.787, 12.824], [1.528, 5.65, 5.482], [4.647, 9.488, 11.747], [9.491, 1.085, 6.602], [5.799, 3.056, 9.005], [8.904, 10.156, 6.151], [3.611, 9.394, 7.928], [0.962, 7.053, 6.163], [4.245, 4.268, 12.859], [10.151, 7.478, 9.99], [7.556, 7.231, 10.039], [0.762, 10.395, 9.883], [5.498, 3.394, 10.63], [7.034, 8.958, 13.528], [3.749, 7.144, 10.519], [8.875, 8.168, 7.876], [4.966, 9.235, 8.819], [0.256, 5.11, 8.196], [3.781, 5.547, 10.694], [10.223, 5.082, 11.362], [3.306, 9.262, 6.329], [0.782, 7.618, 11.129], [5.108, 9.962, 10.265], [8.444, 2.309, 6.382], [2.646, 6.619, 22.456], [0.99, 0.042, 16.921], [2.642, 1.37, 22.459], [2.711, 0.146, 18.924], [6.144, 9.059, 22.515], [9.612, 5.864, 18.763], [4.391, 1.409, 20.505], [2.889, 2.568, 18.47], [9.645, 5.248, 20.985], [4.394, 2.662, 22.089], [0.895, 7.911, 22.086], [3.919, 5.903, 14.768], [7.893, 7.912, 22.086], [9.727, 0.225, 18.821], [2.418, 9.101, 16.267], [5.899, 7.888, 17.711], [7.893, 1.412, 20.504], [0.894, 2.661, 22.087], [1.027, 6.736, 18.317], [2.645, 9.06, 22.518], [6.06, 0.309, 18.9], [0.896, 4.133, 20.698], [0.89, 1.41, 20.503], [2.645, 3.81, 22.516], [9.643, 6.616, 22.457], [7.892, 6.661, 20.502], [3.648, 1.285, 14.104], [1.198, 1.349, 18.438], [6.142, 6.618, 22.457], [9.644, 3.807, 22.51], [7.801, 5.483, 16.732], [2.647, 10.498, 20.99], [7.827, 0.977, 18.25], [6.144, 1.369, 22.459], [6.144, 5.248, 20.986], [8.258, 8.702, 17.507], [0.379, 8.173, 17.084], [7.723, 6.698, 18.302], [2.655, 4.108, 17.171], [7.894, 9.384, 20.699], [6.144, 10.498, 20.989], [9.645, 9.056, 22.51], [6.145, 3.81, 22.513], [7.731, 1.096, 14.988], [4.392, 6.659, 20.5], [1.103, 5.407, 16.884], [4.743, 2.844, 16.652], [7.576, 2.813, 17.821], [6.124, 5.585, 18.884], [4.394, 4.132, 20.699], [4.394, 7.91, 22.087], [3.893, 10.332, 16.679], [1.476, 1.644, 12.836], [7.895, 2.662, 22.087], [4.36, 1.147, 18.062], [6.802, 3.824, 16.151], [4.394, 9.382, 20.7], [2.679, 5.405, 18.887], [4.437, 2.985, 14.431], [4.397, 6.75, 18.404], [9.646, 10.498, 20.987], [0.898, 9.384, 20.7], [2.645, 5.247, 20.986], [7.894, 4.134, 20.698], [2.849, 4.193, 15.087], [9.115, 0.532, 16.39], [4.038, 5.66, 16.772], [3.188, 7.681, 15.074], [8.583, 2.961, 15.362], [9.645, 1.366, 22.459], [0.893, 6.659, 20.502], [6.566, 8.433, 14.982], [2.779, 7.91, 17.996], [6.642, 0.311, 16.51], [6.31, 2.397, 14.534], [9.87, 9.612, 17.268], [0.881, 2.76, 16.994], [5.643, 4.928, 14.934], [9.704, 4.262, 16.988], [6.678, 9.01, 16.607], [0.455, 1.449, 15.203]]}, "structure_after_r2SCAN": {"cell_angstrom": [10.5, 10.5, 28.0], "elements": "O O O O Si O O Si O O O Si O O Si O O Si O O O O O O O O O O Si O Si O Si O O Si O Si O O O O Si O Si O O Si O O Si Si Si O O Si O O O O O Si Si O Si Si O Si Si Si O O O O O O O O O O Hf Hf Hf Hf Hf O Hf O O Hf Hf O O O O O O O O Hf O O O Hf Hf O Hf O O Hf Hf O Hf O O Hf O O O O O O Hf O O Hf Hf Hf O O Hf Hf Hf O Hf O O O O O O O O O O O O Al O O Ca Al Ca", "tags": "010000101011000010001100101101100111011101101010101010001111111000110110212121212221211122121222221122121221111222212111122112112111222211111221111111111", "positions_angstrom": [[1.927, 1.31, 7.878], [7.735, 7.747, 12.628], [3.949, 4.829, 6.106], [0.362, 1.265, 5.757], [1.901, 1.433, 6.245], [4.692, 8.739, 5.622], [6.182, 5.86, 11.667], [2.369, 4.428, 6.236], [9.874, 1.103, 11.815], [0.579, 6.617, 7.68], [0.675, 6.297, 12.033], [5.036, 4.755, 11.358], [9.398, 4.539, 7.458], [5.057, 4.369, 8.307], [8.849, 8.543, 6.302], [2.846, 0.21, 5.73], [0.319, 9.02, 11.998], [0.757, 1.27, 8.994], [10.086, 7.746, 5.581], [2.122, 8.178, 6.101], [8.383, 10.175, 13.688], [8.723, 5.487, 11.661], [7.41, 8.107, 5.669], [7.438, 3.297, 8.683], [5.272, 1.621, 8.607], [5.612, 6.641, 6.916], [4.65, 7.674, 9.347], [2.252, 7.755, 10.533], [5.364, 5.053, 6.876], [10.558, 3.72, 12.167], [2.803, 0.668, 13.244], [6.166, 9.104, 7.74], [8.04, 3.655, 7.206], [2.13, 10.295, 14.413], [0.085, 4.956, 9.797], [8.83, 8.226, 9.461], [9.86, 1.13, 8.19], [10.13, 10.164, 11.042], [3.523, 10.414, 12.059], [0.952, 2.431, 10.116], [2.357, 2.89, 5.683], [8.791, 9.655, 10.281], [7.572, 6.601, 11.48], [6.804, 4.389, 6.395], [0.526, 2.267, 11.654], [1.598, 4.3, 7.692], [4.402, 7.935, 11.918], [5.981, 8.136, 6.433], [5.982, 9.771, 12.847], [1.528, 5.65, 5.482], [4.832, 9.509, 11.748], [9.491, 1.085, 6.602], [5.796, 3.023, 8.984], [8.904, 10.156, 6.151], [3.611, 9.394, 7.928], [0.962, 7.053, 6.163], [4.518, 4.444, 12.885], [10.208, 7.565, 9.994], [7.626, 7.308, 10.029], [0.797, 10.442, 9.945], [5.559, 3.452, 10.624], [7.258, 9.008, 13.513], [3.765, 7.192, 10.569], [8.875, 8.168, 7.876], [4.966, 9.235, 8.819], [0.256, 5.11, 8.196], [3.785, 5.592, 10.735], [10.258, 5.118, 11.361], [3.306, 9.262, 6.329], [0.794, 7.68, 11.172], [5.284, 9.912, 10.26], [8.444, 2.309, 6.382], [3.282, 6.981, 22.36], [1.621, 0.444, 16.834], [3.278, 1.732, 22.363], [3.326, 0.491, 18.839], [6.78, 9.421, 22.418], [10.252, 6.21, 18.626], [5.027, 1.772, 20.408], [3.51, 2.89, 18.371], [10.281, 5.61, 20.888], [5.03, 3.025, 21.992], [1.532, 8.274, 21.99], [4.512, 6.158, 14.641], [8.529, 8.274, 21.99], [10.332, 0.555, 18.694], [3.0, 9.397, 16.141], [6.569, 8.247, 17.743], [8.53, 1.774, 20.408], [1.531, 3.024, 21.991], [1.679, 7.111, 18.221], [3.281, 9.422, 22.422], [6.677, 0.644, 18.788], [1.532, 4.495, 20.602], [1.526, 1.773, 20.406], [3.281, 4.173, 22.42], [10.279, 6.978, 22.36], [8.528, 7.024, 20.405], [3.794, 1.662, 14.045], [1.807, 1.714, 18.348], [6.779, 6.981, 22.36], [10.281, 4.17, 22.413], [8.36, 5.773, 16.612], [3.283, 10.86, 20.893], [8.431, 1.276, 18.083], [6.78, 1.732, 22.363], [6.78, 5.61, 20.889], [8.921, 8.982, 17.326], [1.051, 8.552, 16.979], [8.352, 6.994, 18.184], [3.3, 4.466, 17.126], [8.53, 9.747, 20.602], [6.78, 10.861, 20.892], [10.281, 9.418, 22.414], [6.781, 4.172, 22.417], [8.307, 1.299, 14.773], [5.028, 7.022, 20.403], [1.795, 5.828, 16.773], [5.314, 3.112, 16.55], [8.097, 3.084, 17.67], [6.758, 5.911, 18.808], [5.03, 4.495, 20.603], [5.03, 8.272, 21.99], [4.479, 10.655, 16.55], [1.652, 1.748, 12.733], [8.531, 3.025, 21.991], [4.964, 1.448, 17.942], [7.416, 4.078, 15.974], [5.03, 9.745, 20.604], [3.313, 5.762, 18.809], [4.927, 3.17, 14.385], [5.045, 7.088, 18.297], [10.282, 10.86, 20.89], [1.534, 9.746, 20.604], [3.281, 5.61, 20.89], [8.53, 4.497, 20.601], [3.422, 4.493, 15.09], [9.735, 0.833, 16.184], [4.733, 5.973, 16.68], [3.745, 7.926, 15.015], [9.142, 3.26, 15.186], [10.281, 1.728, 22.363], [1.529, 7.021, 20.406], [6.895, 8.496, 15.007], [3.433, 8.246, 17.905], [7.287, 0.541, 16.359], [6.803, 2.517, 14.44], [10.512, 9.971, 17.112], [1.442, 3.187, 16.985], [6.202, 5.105, 14.752], [10.376, 4.764, 16.621], [7.295, 9.258, 16.508], [1.068, 1.888, 15.161]]}, "run_times": ["melt and quench of 2 cells with the learned potential PET-MAD, 64 runs (153 atoms): 3,004 to 7,152 s each on 4 vCPUs (AMD EPYC).", "r²SCAN relaxation, 128 runs (153 atoms): 80 to 699 s each on 16 vCPUs (AMD EPYC, Intel Xeon).", "HSE06 single point, 4 runs (153 atoms): 375 to 753 s each on 16 vCPUs (AMD EPYC, Intel Xeon)."]}